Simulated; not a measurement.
{"formula": "YPd2Ga", "space_group": "Pnma", "property": "phonon spectrum", "method": {"name": "harmonic phonons by finite displacements in r²SCAN", "program": "The DFT code for the forces and phonopy 4.13 for the interpolation, with our own scripts for the force constants and sums", "known_error": "In our tests on crystals that r²SCAN makes metals without moments, the entropy at 298 K was typically 2% from the measured one and at worst 13% too low (13 crystals), the highest optical frequency at Γ, without any longitudinal shift, typically 4% and at worst 14% (14), and the zone's boundary wasn't tested."}, "notes": ["The force constants are from frozen waves at 8 distinct wavevectors, on a superlattice that is at least 11 Å across.", "The electrons are smeared by 0.15 eV, which weakens any anomaly that comes from the Fermi surface.", "The sums over the modes are given whether or not the crystal survives to each temperature, and leave out anharmonicity, thermal expansion and the electrons' part.", "The k-points can move a metal's low modes far: in our tests a denser mesh raised one by half in one metal, and made a large imaginary one real in another.", "An instability that the Fermi surface causes between the calculated wavevectors could be missed, as could a weak one to a uniform strain.", "The Debye temperature is that of a Debye spectrum with the same mean frequency, and can lie far from the usual one, which rests on the sound waves.", "The dispersion's lines are in the reciprocal axes of the conventional cell, and run from Γ up to the wave that doubles the primitive cell. A point with * is interpolated, which is least sure for the lowest branches, and can make a real mode imaginary.", "Wavevectors q are in the reciprocal axes of the conventional cell."], "structure": {"cell": {"a": 7.377, "b": 7.095, "c": 5.565}, "sites": [["Y", "4c", 0.0303, 0.25, 0.1434], ["Pd", "8d", 0.181, 0.0522, 0.5908], ["Ga", "4c", 0.3827, 0.25, 0.8582]], "relaxed_in": "r²SCAN", "starting_structure": "a calculated one from the Materials Project"}, "values": {"has_imaginary_modes": false, "highest_frequency_cm-1": 241, "optical_frequencies_at_gamma_cm-1": [42, 44, 69, 74, 78, 82, 82, 91, 92, 94, 94, 96, 96, 97, 101, 102, 104, 112, 119, 125, 125, 126, 130, 131, 132, 134, 136, 143, 151, 152, 159, 162, 171, 191, 193, 195, 197, 201, 214, 216, 223, 225, 230, 238, 240], "frequencies_at_zone_boundary_cm-1": {"q = (1/2, 0, 0)": [37, 37, 49, 49, 51, 51, 80, 80, 80, 80, 87, 87, 92, 92, 102, 102, 104, 104, 107, 107, 112, 112, 118, 118, 122, 122, 127, 127, 137, 137, 140, 140, 164, 164, 166, 166, 192, 192, 193, 193, 207, 207, 219, 219, 228, 228, 241, 241], "q = (0, 1/2, 0)": [47, 47, 54, 54, 67, 67, 70, 70, 77, 77, 88, 88, 94, 94, 95, 95, 104, 104, 108, 108, 118, 118, 124, 124, 128, 128, 130, 130, 134, 134, 143, 143, 149, 149, 158, 158, 188, 188, 194, 194, 211, 211, 217, 217, 235, 235, 237, 237], "q = (0, 0, 1/2)": [47, 47, 64, 64, 67, 67, 80, 80, 80, 80, 90, 90, 91, 91, 97, 97, 107, 107, 110, 110, 113, 113, 114, 114, 121, 121, 130, 130, 133, 133, 144, 144, 158, 158, 170, 170, 196, 196, 197, 197, 204, 204, 211, 211, 227, 227, 233, 233], "q = (0, 1/2, 1/2)": [53, 53, 55, 55, 77, 77, 82, 82, 82, 82, 87, 87, 94, 94, 96, 96, 107, 107, 112, 112, 112, 112, 113, 113, 128, 128, 128, 128, 137, 137, 148, 148, 161, 161, 164, 164, 188, 188, 195, 195, 202, 202, 205, 205, 233, 233, 235, 235], "q = (1/2, 0, 1/2)": [58, 58, 60, 60, 64, 64, 73, 73, 75, 75, 90, 90, 99, 99, 104, 104, 106, 106, 107, 107, 117, 117, 118, 118, 118, 118, 127, 127, 141, 141, 146, 146, 159, 159, 164, 164, 187, 187, 202, 202, 207, 207, 209, 209, 228, 228, 230, 230], "q = (1/2, 1/2, 0)": [59, 59, 59, 59, 65, 65, 65, 65, 83, 83, 83, 83, 97, 97, 97, 97, 106, 106, 106, 106, 117, 117, 117, 117, 130, 130, 130, 130, 134, 134, 134, 134, 156, 156, 156, 156, 192, 192, 192, 192, 213, 213, 213, 213, 237, 237, 237, 237], "q = (1/2, 1/2, 1/2)": [66, 66, 66, 66, 74, 74, 74, 74, 85, 85, 85, 85, 90, 90, 90, 90, 108, 108, 108, 108, 115, 115, 115, 115, 128, 128, 128, 128, 150, 150, 150, 150, 160, 160, 160, 160, 191, 191, 191, 191, 206, 206, 206, 206, 233, 233, 233, 233]}, "dispersion_cm-1": {"(ζ, 0, 0)": {"ζ = 0": [0, 0, 0, 42, 44, 69, 74, 78, 82, 82, 91, 92, 94, 94, 95, 96, 97, 101, 102, 104, 112, 119, 125, 125, 126, 130, 131, 132, 134, 136, 143, 151, 152, 159, 162, 171, 191, 193, 195, 197, 201, 214, 216, 223, 225, 230, 238, 240], "ζ = 1/4*": [25, 26, 41, 41, 46, 67, 67, 79, 79, 85, 89, 91, 91, 93, 95, 99, 100, 103, 105, 106, 115, 117, 119, 122, 124, 126, 130, 132, 135, 136, 141, 145, 158, 162, 163, 170, 191, 192, 195, 198, 201, 212, 217, 222, 226, 229, 239, 241], "ζ = 1/2": [37, 37, 49, 49, 51, 51, 80, 80, 80, 80, 87, 87, 92, 92, 102, 102, 104, 104, 107, 107, 112, 112, 118, 118, 122, 122, 127, 127, 137, 137, 140, 140, 164, 164, 166, 166, 192, 192, 193, 193, 207, 207, 219, 219, 228, 228, 241, 241]}, "(0, ζ, 0)": {"ζ = 0": [0, 0, 0, 42, 44, 69, 74, 78, 82, 82, 91, 92, 94, 94, 95, 96, 97, 101, 102, 104, 112, 119, 125, 125, 126, 130, 131, 132, 134, 136, 143, 151, 152, 159, 162, 171, 191, 193, 195, 197, 201, 214, 216, 223, 225, 230, 238, 240], "ζ = 1/4*": [23, 28, 49, 50, 58, 73, 74, 77, 77, 78, 82, 85, 92, 93, 95, 96, 97, 106, 108, 108, 109, 120, 120, 125, 129, 130, 134, 135, 135, 137, 145, 147, 149, 156, 159, 160, 187, 191, 194, 198, 206, 214, 215, 220, 229, 232, 238, 240], "ζ = 1/2": [47, 47, 54, 54, 67, 67, 70, 70, 77, 77, 88, 88, 94, 94, 95, 95, 104, 104, 108, 108, 118, 118, 124, 124, 128, 128, 130, 130, 134, 134, 143, 143, 149, 149, 158, 158, 188, 188, 194, 194, 211, 211, 217, 217, 235, 235, 237, 237]}, "(0, 0, ζ)": {"ζ = 0": [0, 0, 0, 42, 44, 69, 74, 78, 82, 82, 91, 92, 94, 94, 95, 96, 97, 101, 102, 104, 112, 119, 125, 125, 126, 130, 131, 132, 134, 136, 143, 151, 152, 159, 162, 171, 191, 193, 195, 197, 201, 214, 216, 223, 225, 230, 238, 240], "ζ = 1/4*": [26, 34, 49, 52, 56, 72, 74, 77, 80, 83, 91, 91, 96, 96, 97, 97, 99, 103, 103, 108, 113, 113, 114, 122, 122, 129, 131, 131, 133, 135, 144, 147, 150, 162, 165, 177, 193, 195, 196, 201, 201, 202, 213, 219, 223, 233, 234, 237], "ζ = 1/2": [47, 47, 64, 64, 67, 67, 80, 80, 80, 80, 90, 90, 91, 91, 97, 97, 107, 107, 110, 110, 113, 113, 114, 114, 121, 121, 130, 130, 133, 133, 144, 144, 158, 158, 170, 170, 196, 196, 197, 197, 204, 204, 211, 211, 227, 227, 233, 233]}}, "density_of_states": {"bin_width_cm-1": 20, "percent_of_modes": [0, 1, 6, 11, 15, 16, 13, 9, 4, 8, 8, 8, 0]}, "mean_frequency_cm-1": 132, "mean_frequency_by_element_cm-1": {"Y": 122, "Pd": 117, "Ga": 173}, "debye_temperature_of_the_mean_frequency_K": 254, "widest_gap_cm-1": 9, "branch_groups": [{"branches": 36, "range_cm-1": [0, 178], "kinetic_energy_percent": {"Pd": 58, "Y": 30, "Ga": 12}}, {"branches": 12, "range_cm-1": [187, 241], "kinetic_energy_percent": {"Ga": 65, "Pd": 25, "Y": 10}}], "zero_point_energy_meV_per_atom": 24.6, "vibrational_free_energy_meV_per_atom": {"50 K": 24, "100 K": 19, "200 K": -5, "298 K": -40, "600 K": -192, "1000 K": -453}, "vibrational_entropy_J_per_K_mol_atoms": {"50 K": 5.1, "100 K": 15.0, "200 K": 29.6, "298 K": 39.0, "600 K": 56.1, "1000 K": 68.7}, "isochoric_heat_capacity_J_per_K_mol_atoms": {"50 K": 9.9, "100 K": 18.4, "200 K": 22.9, "298 K": 24.0, "600 K": 24.7, "1000 K": 24.9}, "isochoric_specific_heat_at_298_K_J_per_g_K": 0.258, "mean_on_site_force_constant_N_per_m": {"Y": 87, "Pd": 101, "Ga": 137}, "rms_displacement_along_one_axis_at_298_K_Å": {"Y": 0.097, "Pd": 0.095, "Ga": 0.087}, "rms_displacement_along_one_axis_at_0_K_Å": {"Y": 0.043, "Pd": 0.04, "Ga": 0.041}, "rms_displacement_by_axis_at_298_K_Å": {"Y": {"a": 0.089, "b": 0.115, "c": 0.085}, "Pd": {"a": 0.097, "b": 0.08, "c": 0.107}, "Ga": {"a": 0.086, "b": 0.092, "c": 0.083}}}, "ground_state": {"method": "r²SCAN", "program": "dft", "energy_above_hull_meV_per_atom": 0, "magnetic_order": "none"}, "notes_on_the_results": {"notes": ["The zone's boundary is listed only where a wave doubles the cell. The softest mode there has 53% of its kinetic energy on Y and 43% on Pd. Y moves furthest."]}, "run_times": {"this_property": ["r²SCAN single point, 60 runs: from 34 s (16 atoms, 384 k-points) to 8.3 min (32 atoms, 192 k-points) on 16 vCPUs, summing to 3.2 h.", "phonopy, phonon spectrum and thermal properties from given force constants (16 atoms): 2 s on 4 vCPUs (AMD EPYC).", "phonopy, phonon density of states from given force constants (16 atoms): 2 s on 4 vCPUs (AMD EPYC).", "phonopy, phonon dispersion from given force constants (16 atoms): 1 s on 4 vCPUs (AMD EPYC).", "Together these used 52 vCPU-hours."]}}